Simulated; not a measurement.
{"material": "amorphous Ta₀.₆Hf₀.₄O₂.₃ on Si", "family": "amorphous insulators on silicon, germanium and other cubic channels", "design": {"channel": "Si", "host": "Ta", "guest": "Hf", "share": 0.4, "nitrogen": 0}, "what": "one cell of amorphous Ta₀.₆Hf₀.₄O₂.₃", "formula": "Hf12Ta18O69", "method": "Quenched from the melt with the learned potential PET-MAD, which also gave the vibrations, and relaxed with its cell in r²SCAN (our DFT code). The gap with vibrations is from one snapshot, so its difference from the gap at rest is noisy. A gap is at Γ. It passes over one filled level for every 20 anions, and up to as many empty ones that are spread over fewer than ten atoms. The optical permittivity is from r²SCAN in VASP.", "check_against_measurements": {"summary": "This method failed its check, against internal photoemission from one group on 12 channels and photoemission from seven groups on silicon. Between channels, a change in the insulator's conduction edge over the channel's valence edge was 0.68 eV off (root mean square), where 0.5 was allowed and predicting no change gives 0.70. A change of insulator was 0.69 eV off for electrons, against 0.64, and 0.87 for holes, against 0.92. Without silica, both were about twice as far off as predicting no change. Against internal photoemission, the conduction edges of insulators other than silica lay 0.5 eV too low on silicon, on average, and 0.5 eV too high on germanium. Barriers for holes were 0.7 eV too high on average, and Al₂O₃'s and HfO₂'s on silicon 0.9 to 2.3 eV too high. Nine of the alloy channels weren't compared, SiGe among them. The channel's gap, which the barrier for electrons subtracts, is unchecked, as are the density, the permittivity and the bonds.", "properties": {}}, "caveats": ["By our own rule, a cell is partly crystallised if its cations' strongest Bragg peak is over half a perfect crystal's. Glassy ones have 0.15 to 0.4 of it, and some lie between.", "The hybrid's gaps of these glasses can miss those of real films by about 2 eV either way. Silica's is 9.9 eV against a measured 8.9 (Afanas'ev and Stesmans, 2000)."], "quench_ps": 13.8, "partly_crystallised": false, "density_g_cm3": 7.697, "optical_permittivity_zz": 4.103, "gap_ev": {"r2scan": 4.119, "hse06": 5.195, "dielectric_dependent_pbe0": 5.906, "dielectric_dependent_pbe0_with_vibrations": 5.426}, "cations": {"Hf": {"anions_around": 5.917, "median_bond_angstrom": 2.072}, "Ta": {"anions_around": 5.833, "median_bond_angstrom": 1.986}}, "largest_force_left_ev_angstrom": 0.058, "structure_from_learned_potential": {"lattice_angstrom": [[11.186, 0.0, 0.0], [0.0, 11.186, 0.0], [0.0, 0.0, 11.186]], "sites_fractional": [["O", 0.295, 0.2861, 0.8573], ["Hf", 0.9422, 0.8332, 0.4873], ["Ta", 0.4016, 0.2602, 0.236], ["Hf", 0.9475, 0.2071, 0.9935], ["O", 0.3225, 0.0757, 0.5971], ["O", 0.577, 0.0483, 0.4419], ["O", 0.8873, 0.1766, 0.5509], ["Hf", 0.05, 0.1204, 0.5179], ["Hf", 0.0057, 0.5146, 0.523], ["O", 0.1827, 0.4632, 0.4871], ["O", 0.6476, 0.9315, 0.2446], ["O", 0.3722, 0.4439, 0.2386], ["Ta", 0.2116, 0.3768, 0.9881], ["Ta", 0.1255, 0.9723, 0.9583], ["O", 0.8745, 0.6348, 0.2371], ["O", 0.5637, 0.2064, 0.8627], ["O", 0.9795, 0.3236, 0.1422], ["O", 0.5238, 0.8564, 0.0438], ["Ta", 0.9659, 0.4985, 0.1603], ["O", 0.2185, 0.2945, 0.3214], ["Ta", 0.6795, 0.908, 0.0876], ["Hf", 0.1739, 0.7108, 0.9965], ["O", 0.4481, 0.2678, 0.3951], ["O", 0.9257, 0.6596, 0.4789], ["O", 0.7408, 0.6368, 0.8432], ["O", 0.7458, 0.7387, 0.0754], ["O", 0.3502, 0.4791, 0.7309], ["O", 0.6134, 0.4236, 0.9592], ["O", 0.5954, 0.4336, 0.7155], ["Ta", 0.6938, 0.5812, 0.9896], ["O", 0.9764, 0.0595, 0.8887], ["O", 0.1438, 0.0391, 0.3912], ["Ta", 0.6894, 0.7381, 0.7021], ["O", 0.0125, 0.6451, 0.0692], ["O", 0.0721, 0.3131, 0.9241], ["O", 0.6611, 0.0563, 0.9946], ["O", 0.6146, 0.835, 0.5779], ["Ta", 0.4414, 0.8016, 0.9037], ["O", 0.2722, 0.8832, 0.976], ["O", 0.0482, 0.8456, 0.8686], ["O", 0.6453, 0.2599, 0.5599], ["O", 0.6075, 0.5574, 0.1682], ["Ta", 0.6261, 0.0407, 0.8136], ["O", 0.2728, 0.6332, 0.3448], ["O", 0.4267, 0.8422, 0.4099], ["O", 0.1748, 0.5445, 0.9018], ["Hf", 0.9053, 0.9371, 0.7694], ["O", 0.2644, 0.2677, 0.1028], ["O", 0.7501, 0.179, 0.3725], ["Hf", 0.4696, 0.1645, 0.5362], ["O", 0.5245, 0.6475, 0.9709], ["O", 0.8026, 0.1872, 0.1279], ["Ta", 0.7381, 0.1039, 0.5403], ["O", 0.0846, 0.8469, 0.0979], ["O", 0.8296, 0.4968, 0.0486], ["O", 0.0841, 0.5736, 0.672], ["O", 0.1502, 0.4762, 0.1366], ["O", 0.7012, 0.6066, 0.6074], ["O", 0.338, 0.1044, 0.2418], ["Ta", 0.2092, 0.4645, 0.3235], ["O", 0.1293, 0.8091, 0.4701], ["O", 0.2923, 0.7217, 0.8403], ["O", 0.7249, 0.8897, 0.8363], ["O", 0.5291, 0.7444, 0.7725], ["O", 0.6701, 0.7337, 0.3653], ["Ta", 0.2377, 0.5922, 0.7379], ["Ta", 0.6911, 0.4286, 0.5782], ["Ta", 0.9276, 0.7901, 0.1529], ["O", 0.541, 0.2596, 0.1467], ["O", 0.481, 0.9568, 0.8382], ["Hf", 0.4357, 0.5543, 0.1047], ["O", 0.9989, 0.1989, 0.3438], ["O", 0.0018, 0.971, 0.6116], ["Hf", 0.7128, 0.5758, 0.3068], ["O", 0.5808, 0.0712, 0.6542], ["Hf", 0.6644, 0.2497, 0.0095], ["O", 0.7839, 0.0667, 0.7183], ["Hf", 0.4712, 0.3704, 0.8227], ["O", 0.0362, 0.4944, 0.3272], ["O", 0.3814, 0.4444, 0.9789], ["Ta", 0.2644, 0.1734, 0.7236], ["O", 0.4154, 0.2605, 0.6795], ["O", 0.133, 0.2257, 0.6373], ["O", 0.6332, 0.4727, 0.4284], ["O", 0.2099, 0.0599, 0.8356], ["O", 0.9412, 0.8488, 0.3057], ["O", 0.8097, 0.2627, 0.9088], ["Ta", 0.283, 0.756, 0.4543], ["O", 0.8515, 0.7995, 0.6603], ["O", 0.3137, 0.6778, 0.0944], ["O", 0.8606, 0.4214, 0.5691], ["Ta", 0.5968, 0.8782, 0.4162], ["Ta", 0.8542, 0.2538, 0.2744], ["Hf", 0.1612, 0.137, 0.2483], ["O", 0.8231, 0.42, 0.2792], ["O", 0.3053, 0.6867, 0.6008], ["O", 0.8556, 0.9281, 0.0859], ["O", 0.0872, 0.0877, 0.087], ["O", 0.787, 0.9507, 0.4738]]}, "structure_after_r2scan": {"lattice_angstrom": [[11.027, 0.085, 0.102], [0.085, 11.353, 0.01], [0.102, 0.01, 11.207]], "sites_fractional": [["O", 0.2947, 0.2888, 0.8586], ["Hf", 0.9461, 0.8338, 0.4867], ["Ta", 0.4013, 0.2614, 0.2368], ["Hf", 0.9504, 0.2085, 0.9927], ["O", 0.3153, 0.0827, 0.5958], ["O", 0.5744, 0.0468, 0.4442], ["O", 0.8868, 0.1732, 0.5528], ["Hf", 0.0532, 0.1208, 0.5206], ["Hf", 0.0068, 0.5147, 0.5267], ["O", 0.1872, 0.4634, 0.4888], ["O", 0.6459, 0.9291, 0.244], ["O", 0.3728, 0.4428, 0.2363], ["Ta", 0.2103, 0.3806, 0.9885], ["Ta", 0.1229, 0.972, 0.9586], ["O", 0.8723, 0.6316, 0.2406], ["O", 0.5629, 0.2054, 0.8633], ["O", 0.9819, 0.3231, 0.1445], ["O", 0.5233, 0.8542, 0.0412], ["Ta", 0.9656, 0.4977, 0.1633], ["O", 0.2179, 0.2966, 0.3205], ["Ta", 0.6788, 0.9067, 0.0866], ["Hf", 0.1697, 0.7121, 0.9899], ["O", 0.448, 0.2684, 0.3951], ["O", 0.9354, 0.6622, 0.4831], ["O", 0.745, 0.6378, 0.8454], ["O", 0.747, 0.7381, 0.0767], ["O", 0.3535, 0.4784, 0.7301], ["O", 0.6173, 0.4228, 0.9597], ["O", 0.5993, 0.4309, 0.718], ["Ta", 0.694, 0.5782, 0.9891], ["O", 0.9749, 0.0588, 0.8895], ["O", 0.1437, 0.0425, 0.3871], ["Ta", 0.6931, 0.7353, 0.7022], ["O", 0.0127, 0.6449, 0.0727], ["O", 0.0714, 0.317, 0.9238], ["O", 0.6591, 0.055, 0.9939], ["O", 0.6176, 0.8336, 0.5799], ["Ta", 0.4391, 0.802, 0.9045], ["O", 0.2729, 0.8821, 0.9701], ["O", 0.0493, 0.8468, 0.8657], ["O", 0.6453, 0.2609, 0.5566], ["O", 0.6044, 0.5602, 0.1685], ["Ta", 0.6251, 0.039, 0.8144], ["O", 0.2745, 0.6314, 0.3411], ["O", 0.4304, 0.84, 0.4108], ["O", 0.1745, 0.5449, 0.9016], ["Hf", 0.9066, 0.9358, 0.7693], ["O", 0.2639, 0.2712, 0.1016], ["O", 0.7515, 0.1765, 0.3728], ["Hf", 0.4665, 0.1655, 0.5359], ["O", 0.5247, 0.6459, 0.9708], ["O", 0.8045, 0.1881, 0.1259], ["Ta", 0.7365, 0.1032, 0.541], ["O", 0.0813, 0.8464, 0.0932], ["O", 0.8335, 0.497, 0.0498], ["O", 0.0828, 0.5706, 0.6759], ["O", 0.1499, 0.4768, 0.1374], ["O", 0.7039, 0.6041, 0.6106], ["O", 0.3389, 0.1084, 0.2387], ["Ta", 0.21, 0.4651, 0.325], ["O", 0.1341, 0.8145, 0.4657], ["O", 0.2917, 0.7201, 0.8355], ["O", 0.7264, 0.8902, 0.8385], ["O", 0.5316, 0.7434, 0.7742], ["O", 0.672, 0.7332, 0.3666], ["Ta", 0.2392, 0.5915, 0.7358], ["Ta", 0.6897, 0.4268, 0.5763], ["Ta", 0.9236, 0.7858, 0.1536], ["O", 0.5441, 0.263, 0.1472], ["O", 0.4797, 0.9545, 0.8377], ["Hf", 0.4316, 0.5555, 0.1036], ["O", 0.9978, 0.2042, 0.3467], ["O", 0.0047, 0.9711, 0.6102], ["Hf", 0.7072, 0.575, 0.3076], ["O", 0.5795, 0.0748, 0.6554], ["Hf", 0.6651, 0.2472, 0.0072], ["O", 0.7831, 0.0638, 0.7181], ["Hf", 0.4713, 0.3681, 0.8234], ["O", 0.0346, 0.4914, 0.3313], ["O", 0.382, 0.4456, 0.9782], ["Ta", 0.2602, 0.1779, 0.7271], ["O", 0.4139, 0.2608, 0.68], ["O", 0.1253, 0.2283, 0.6437], ["O", 0.6252, 0.478, 0.4328], ["O", 0.2108, 0.0639, 0.8396], ["O", 0.9384, 0.8434, 0.3055], ["O", 0.8123, 0.2614, 0.9062], ["Ta", 0.287, 0.7527, 0.4506], ["O", 0.8552, 0.8006, 0.6605], ["O", 0.3095, 0.6793, 0.0883], ["O", 0.8609, 0.419, 0.5642], ["Ta", 0.6013, 0.8784, 0.4195], ["Ta", 0.8527, 0.2548, 0.2733], ["Hf", 0.1591, 0.1424, 0.2464], ["O", 0.818, 0.4191, 0.2802], ["O", 0.3049, 0.6828, 0.5966], ["O", 0.8553, 0.9248, 0.0848], ["O", 0.0874, 0.0873, 0.0868], ["O", 0.7864, 0.9507, 0.4736]]}, "run_times": ["r²SCAN and HSE06 on the channel's crystal in our DFT code (8 atoms): 26 s on 16 vCPUs (Intel Xeon).", "melt, quench and vibrations of the glass with PET-MAD, 6 runs (99 atoms): 2,014 to 2,420 s each on 4 vCPUs (AMD EPYC).", "r²SCAN relaxation of the glass in our DFT code, 6 runs (99 atoms): 110 to 450 s each on 16 vCPUs (AMD EPYC, Intel Xeon).", "levels of the glass in our DFT code, once with HSE06 and twice with dielectric-dependent PBE0, 6 runs (99 atoms): 310 to 580 s each on 16 vCPUs (AMD EPYC, Intel Xeon).", "melt and quench of the insulator on the channel with PET-MAD, 10 runs (213 atoms): 583 to 1,486 s each on 16 vCPUs (AMD EPYC, Intel Xeon).", "r²SCAN relaxation of the stack in our DFT code, 10 runs (213 atoms): 142 to 444 s each on 16 vCPUs (AMD EPYC, Intel Xeon)."]}